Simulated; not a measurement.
{"formula": "SmNi2Ge2", "space_group": "I4/mmm", "property": "electric field gradients and quadrupole couplings", "method": {"name": "r²SCAN", "program": "our DFT code", "known_error": "In our tests on 74 crystals, 83 quadrupole couplings of various elements lay typically 10% from the measured ones, and within 25% four times in five, though small ones can be far off."}, "notes": ["The gradients are for atoms at rest. Vzz is the tensor's principal value of largest size. A coupling is the size of eQVzz/h, for the isotope's tabulated quadrupole moment Q (Stone, IAEA, INDC(NDS)-0833, 2021).", "The gradient at Ni is less sure than the known error says. In our repeats of gradients over 0.3 × 10²¹ V/m² that passed our other checks, our DFT code's and VASP's sizes differed by over a quarter at 17 of 48 sites of Ni and 12 of 44 of Ir, against 4% of all others.", "In our tests on five metals of lanthanides with 4f in the core, each relaxed in both codes, our DFT code's and VASP's gradients at atoms other than the lanthanide and Pt differed by up to a quarter, and small ones and their asymmetries by more.", "Any hyperfine field from the 4f moments of Sm is left out.", "The remaining notes are on the crystal's structure and ground state.", "Sm is calculated as trivalent, with its 4f electrons held in the core, so their moment and levels are left out. Its PAW file is pslibrary's, regenerated with an added f projector that was set by agreement with VASP."], "caution": "Some of these results are doubtful; see the notes after them.", "values": {"sites": {"Sm": {"Vzz_1e21_V_per_m2": null}, "Ni": {"Vzz_1e21_V_per_m2": 0.55, "asymmetry": 0.0, "isotope": "61Ni", "quadrupole_coupling_size_MHz": 2.14, "highest_NQR_line_MHz": 1.07}, "Ge": {"Vzz_1e21_V_per_m2": 8.52, "asymmetry": 0.0, "Vzz_axis": "along c (towards a neighbouring Ge)", "isotope": "73Ge", "quadrupole_coupling_size_MHz": 40.4, "highest_NQR_line_MHz": 6.73}}}, "structure": {"cell": {"a": 4.085, "c": 9.774}, "sites": [["Sm", "2a", 0, 0, 0], ["Ni", "4d", 0, 0.5, 0.25], ["Ge", "4e", 0, 0, 0.3686]], "relaxed_in": "r²SCAN", "starting_structure": "a calculated one from the Materials Project"}, "ground_state": {"method": "r²SCAN", "program": "our DFT code", "energy_above_hull_meV_per_atom": 0, "magnetic_order_without_4f_moments": "none"}, "notes_on_the_results": {"notes": ["In 10²¹ V/m², Vzz comes out as −1.98 (asymmetry 0.00) at Sm. That isn't given as a value, since the 4f electrons are frozen as a round shell, which leaves out their own gradient.", "By Löwdin's projections, Ge's p orbital along the axis of Vzz holds 0.94 electrons, and the two across it 1.12 each on average. These counts move charge from anions to cations, so they compare only between sites with like neighbours, and to about 0.03 electron. In our tests an imbalance of under 0.2 electron followed the gradient poorly.", "At Ni, a coarser mesh of k-points may change the gradient by up to a quarter, or by 0.04 × 10²¹ V/m² where it is small."]}, "run_times": {"this_property": ["Our DFT code, r²SCAN single point with electric field gradients, 2 runs (5 atoms): 20 s (2,304 k-points) and 38 s (4,800 k-points) on 4 vCPUs (AMD EPYC).", "Our DFT code, r²SCAN single point (5 atoms, 1,125 k-points): 17 s on 4 vCPUs (AMD EPYC).", "Together these used 5.0 vCPU-minutes."]}}